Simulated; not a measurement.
{"formula": "Nb12Sn3Ge", "space_group": "Pmmm", "property": "relaxed structure and formation energy", "method": {"name": "r²SCAN", "program": "dft", "known_error": "On alloys and other crystals with few anions or none in our tests, it missed measured formation enthalpies by 0.05 eV per atom and volumes by 1.5% on average. Its competing phases and elements may have used any of our builds. Put on one zero, their energies agreed within 0.13 meV per atom in nine of ten, but about one magnetic run in fifty ended in another state."}, "notes": ["A learned potential took the relaxation's first steps, and DFT finished it. No distortion of lower symmetry was looked for, except any that an order of spins or orbitals brings, so the crystal may be unstable against one.", "The values with spin–orbit coupling rest on a further run, with no atom moved. All the others leave it out.", "The hull is built from a list of measured and predicted phases of these elements, in the same method. Most of those were relaxed by a learned potential and then loosely by DFT, which in a few left the potential's cell as it was.", "In our tests the cohesive energies of 22 transition metals missed by 0.4 eV per atom on average, and a compound carries its elements' errors in proportion.", "The states at the Fermi level are averaged over about 0.1 eV.", "A label such as Nb1 counts that element's sites, in the structure's order.", "The formation energy is relative to bcc Nb, grey Sn and diamond Ge.", "Our list of phases has no other structure of this formula, so none was compared.", "r²SCAN puts grey tin, the reference for Sn, about 0.1 eV per atom too far below white tin, the metal (against the real difference in Mehl et al., arXiv:2010.07168). So a metal's formation energy can be about 0.1 eV too high for each Sn atom, as our fit to measured intermetallics also finds, with a wide scatter. That changes its energy above the hull only where elemental Sn is a competing phase."], "structure": {"cell": {"a": 5.258, "b": 5.263, "c": 10.551}, "sites": [["Nb", "2i", 0.2457, 0, 0], ["Nb", "2j", 0.2592, 0, 0.5], ["Nb", "2r", 0, 0.5, 0.1263], ["Nb", "2r", 0, 0.5, 0.3795], ["Nb", "4v", 0.5, 0.2558, 0.2583], ["Sn", "1f", 0.5, 0.5, 0], ["Sn", "2q", 0, 0, 0.2505], ["Ge", "1h", 0.5, 0.5, 0.5]], "relaxed_in": "r²SCAN", "before_relaxation": {"source": "a calculated one from the Alexandria database", "space_group": "Pmmm", "cell": {"a": 5.302, "b": 5.31, "c": 10.556}, "sites": [["Nb", "2i", 0.2501, 0, 0], ["Nb", "2j", 0.2582, 0, 0.5], ["Nb", "2r", 0, 0.5, 0.1261], ["Nb", "2r", 0, 0.5, 0.3784], ["Nb", "4v", 0.5, 0.2525, 0.2578], ["Sn", "1f", 0.5, 0.5, 0], ["Sn", "2q", 0, 0, 0.25], ["Ge", "1h", 0.5, 0.5, 0.5]]}}, "values": {"formation_energy_eV_per_atom": -0.248, "energy_above_hull_meV_per_atom": 18, "cohesive_energy_eV_per_atom": 5.93, "band_gap_eV": 0.0, "states_at_fermi_level_per_eV_per_atom": 1.37, "unenhanced_sommerfeld_coefficient_mJ_per_K2_per_mol_of_atoms": 3.22, "density_g_per_cm3": 8.78, "volume_Å3_per_atom": 18.25, "magnetic_order": "none", "formation_energy_with_spin_orbit_eV_per_atom": -0.249, "band_gap_with_spin_orbit_eV": 0.0, "states_at_fermi_level_with_spin_orbit_per_eV_per_atom": 1.36, "dimensions_of_bonding": 3, "is_polar": false, "nearest_neighbours_Å": {"Nb–Nb": 2.53, "Nb–Ge": 2.86, "Nb–Sn": 2.94}, "neighbours": {"Nb1 and Nb3": "10 Nb (2 at 2.58 to 2.67 and 8 at 3.22 to 3.32 Å) and 4 Sn at 2.94 to 2.95 Å", "Nb2 and Nb4": "10 Nb (2 at 2.53 to 2.73 and 8 at 3.15 to 3.22 Å), 2 Ge at 2.92 Å and 2 Sn at 2.96 Å", "Nb5": "10 Nb (2 at 2.57 to 2.69 and 8 at 3.15 to 3.32 Å), 1 Ge at 2.86 Å and 3 Sn (2 at 2.95 and 1 at 3.01 Å)", "Sn1 and Sn2": "12 Nb at 2.94 to 3.01 Å [icosahedron]", "Ge": "12 Nb (4 at 2.86 and 8 at 2.92 Å) [icosahedron]"}, "lowest_mixture_of_other_formulas": [{"formula": "Nb3Sn", "space_group": "Pm-3n", "share_of_atoms": 0.75, "formation_energy_eV_per_atom": -0.226, "structure_is_from": "the Materials Project"}, {"formula": "Nb2Ge", "space_group": "Pnma", "share_of_atoms": 0.188, "formation_energy_eV_per_atom": -0.511, "structure_is_from": "Alexandria"}, {"formula": "Nb", "share_of_atoms": 0.062}], "energy_above_that_mixture_meV_per_atom": 18}, "notes_on_the_results": {"notes": ["No lower state came from starting with parallel or opposed spins."]}, "run_times": {"relaxation_and_ground_state": ["The learned potential PET-MAD, first guess at the structure, which DFT may not use (16 atoms): 14 s on 4 vCPUs (AMD EPYC).", "r²SCAN single point, 2 runs (16 atoms): 20 s (144 k-points, light settings) and 58 s (36 k-points, spin-polarised) on 4 vCPUs (AMD EPYC).", "r²SCAN single point, 13 runs (16 atoms): from 15 s (294 k-points) to 42 s (144 k-points, spin-polarised, light settings) on 16 vCPUs, summing to 5.5 min.", "r²SCAN relaxation (16 atoms, 144 k-points, 6 steps): 17 s on 16 vCPUs (AMD EPYC).", "r²SCAN single point with band energies (16 atoms, 168 k-points, bands at 162 k-points): 17 s on 16 vCPUs (AMD EPYC).", "r²SCAN single point with density of states (16 atoms, 64 k-points, 512-point k-mesh for the density of states): 18 s on 16 vCPUs (AMD EPYC).", "r²SCAN+SOC single point with density of states (16 atoms, 64 k-points, 512-point k-mesh for the density of states): 52 s on 16 vCPUs (AMD EPYC).", "Together these used 2.0 vCPU-hours."]}}